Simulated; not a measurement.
{"material": "CaGe on β-Ga₂O₃(010)", "family": "contacts to zinc oxide and gallium oxide", "design": {"semiconductor": "beta-Ga2O3", "face": "(010)", "contact": "CaGe"}, "name": "CaGe on β-Ga₂O₃(010)", "semiconductor": "beta-Ga2O3", "semiconductor_face": "(010)", "contact": "CaGe", "contact_structure": "CrB type", "contact_space_group": "Cmcm", "spin": "none, so any magnetic order is left out", "terminating_element": null, "segregated_element": null, "method": "Periodic cells of alternating semiconductor and contact, each with two interfaces and its own orientation of the contact, which takes the strain. The learned potential PET-MAD chose each cell's endings and arrangement. The DFT code then relaxed all but the semiconductor's middle in r²SCAN (PAW, 480 eV). A barrier joins r²SCAN's Fermi level to the bulk's HSE06 band edges through the electrostatic potential in that middle. It and the interface energy are means of the cell's two interfaces. The interface energy is against the bulk semiconductor and the strained contact, whose strain energy is the learned potential's, at the chemical potentials given, which are in the middle of any range that is left free, and against the pure element for any added atoms. That with no reservoir has each cell at the potentials that favour it least, of those that the two crystals allow. A relaxation has settled once its forces are under 0.12 eV/Å and the next step promises under 0.03 eV, or once they are under 0.35 eV/Å and two steps have gained under 0.03 eV.", "check_against_measurements": {"summary": "This method failed its comparison with measurements on such contacts. Against published electron barriers of 28 contacts on ZnO and β-Ga₂O₃, it was 0.57 eV off (root mean square), and 0.28 eV too low on average. The difference between two contacts was 0.75 eV off, which is worse than the 0.25 eV of predicting none, as it makes barriers vary with the metal far more than measured ones do. Compounds and interface energies are unchecked. That comparison came before the search was made to favour stoichiometric faces, and a rerun of most of its cases was still worse than predicting none. The calculated gaps of ZnO and β-Ga₂O₃ are only 2.50 and 4.19 eV, against a measured 3.35 (as quoted in Allen's thesis, University of Canterbury, 2008) and 4.88 (as quoted by Mock et al., Physical Review B 96, 245205, 2017), so hole barriers are probably too low. So these values are this method's, and aren't known to be a real contact's.", "properties": {}}, "notes": ["every interface is clean and at 0 K; the search lets the outer 3 to 4 Å of each crystal mix, which for a reactive metal can take up most or all of the contact, as that may be only 11 Å thick", "the search is short and can miss the lowest arrangement, and the barriers have no image lowering or band bending", "the k-mesh is shifted to leave out the zone's centre, so states at a band's very edge aren't sampled; a negative barrier means that the Fermi level lies in the band, and its size is rough", "in choosing the cells, any more or less O than a stoichiometric face has was priced at whichever end of the semiconductor's range of chemical potentials favours it least"], "caution": "Some of these results are doubtful; see the notes after them.", "electron_barrier_eV": -0.06, "hole_barrier_eV": 4.25, "hse06_band_gap_eV": 4.19, "interface_energy_J_per_m2": -0.43, "interface_energy_with_no_reservoir_J_per_m2": 0.31, "values_are": "means over the cells", "cells_without_a_result": 0, "barrier_standard_error_eV": 0.19, "barrier_standard_error_is": "from the 0.27 eV by which such a contact's cells usually scatter", "chemical_potentials_against_the_elements_eV": {"Ga": -2.61, "O": -1.74, "Ca": -0.76, "Ge": -0.76}, "cells": [{"contact_face": "(111)", "contact_strains_percent": [6.6, -4.5], "area_angstrom2": 69.1, "formula": "Ca19Ga59Ge12O90", "electron_barrier_eV": -0.19, "hole_barrier_eV": 4.38, "interface_energy_J_per_m2": -0.56, "rough_electron_barriers_at_the_semiconductors_upper_and_lower_faces_from_the_field_in_its_middle_eV": [-0.35, -0.03], "k_mesh": [6, 2, 1], "largest_force_eV_per_angstrom": 0.055, "relaxation_settled": true, "thickest_mixed_layer_angstrom": 2.3, "contact_atoms": 31, "contact_atoms_over_3.6_angstrom_from_the_semiconductors": 13, "structure_from_the_learned_potential": {"lattice_angstrom": [[5.808, 0.0, 0.0], [2.884, 11.902, 0.0], [0.95, 3.05, 34.822]], "species": ["Ge", "Ge", "Ca", "Ca", "Ge", "Ga", "Ca", "Ca", "O", "O", "Ca", "Ca", "Ga", "Ga", "O", "O", "O", "O", "Ga", "Ca", "O", "O", "O", "Ga", "O", "Ga", "O", "Ga", "O", "Ga", "O", "O", "O", "O", "Ga", "Ga", "Ga", "O", "O", "Ga", "Ga", "Ga", "Ga", "Ga", "O", "O", "O", "O", "O", "O", "Ga", "Ga", "Ga", "Ga", "O", "O", "O", "O", "O", "O", "Ga", "Ga", "Ga", "Ga", "O", "O", "O", "O", "O", "O", "Ga", "Ga", "Ga", "Ga", "O", "O", "O", "O", "O", "O", "Ga", "Ga", "Ga", "Ga", "O", "O", "O", "O", "O", "O", "Ga", "Ga", "Ga", "Ga", "O", "O", "O", "O", "O", "O", "Ga", "Ga", "Ga", "Ga", "O", "O", "O", "O", "O", "O", "Ga", "Ga", "Ga", "Ga", "O", "O", "O", "O", "O", "O", "Ga", "Ga", "Ga", "Ga", "O", "O", "O", "O", "O", "O", "Ga", "Ga", "O", "Ga", "Ga", "O", "O", "O", "O", "O", "Ga", "O", "O", "Ga", "Ga", "Ga", "O", "O", "O", "O", "Ga", "Ga", "O", "O", "O", "Ca", "O", "Ga", "Ca", "O", "O", "Ca", "Ca", "Ca", "Ge", "Ca", "Ge", "Ge", "Ge", "Ge", "Ca", "Ca", "Ca", "Ca", "Ge", "Ge", "Ge", "Ge", "Ca", "Ca"], "cartesian_positions_angstrom": [[6.625, 9.255, -15.107], [2.348, 3.368, -14.538], [3.623, 8.486, -14.573], [5.252, 2.563, -14.503], [5.439, 10.645, -13.406], [6.638, 4.761, -12.739], [6.107, 7.824, -12.59], [3.719, 5.296, -12.516], [3.882, 7.533, -12.489], [5.721, 1.772, -12.448], [8.368, 11.546, -12.44], [2.369, 1.707, -11.55], [5.587, 3.09, -11.085], [5.826, 10.546, -11.067], [3.792, 3.651, -10.836], [4.203, 11.611, -10.802], [4.028, 0.121, -10.69], [6.897, 7.709, -10.553], [7.109, 5.756, -10.524], [3.24, 8.242, -10.473], [5.218, 9.538, -9.552], [5.768, 2.095, -9.307], [2.838, 5.927, -9.29], [4.265, 1.028, -9.122], [5.772, 5.893, -9.18], [3.917, 10.931, -9.141], [8.24, 9.897, -9.108], [3.156, 3.948, -9.076], [2.702, 2.054, -9.08], [5.88, 7.819, -8.952], [4.473, 7.813, -7.64], [4.315, 11.882, -7.659], [1.598, 3.916, -7.694], [4.291, 0.026, -7.581], [2.894, 6.866, -7.644], [5.824, 4.874, -7.634], [1.307, 1.943, -7.722], [4.218, 4.012, -7.557], [7.156, 7.988, -7.561], [7.402, 10.021, -7.464], [4.37, 10.876, -6.089], [4.347, 1.116, -6.058], [2.971, 4.031, -6.026], [5.694, 7.801, -6.022], [2.792, 9.926, -6.039], [5.968, 1.973, -6.152], [5.921, 9.818, -6.177], [2.751, 2.066, -6.108], [2.833, 5.962, -6.078], [5.861, 5.894, -6.103], [5.802, 4.873, -4.557], [2.89, 7.029, -4.557], [7.328, 10.013, -4.557], [1.364, 1.888, -4.557], [4.192, 3.996, -4.557], [4.5, 7.906, -4.557], [1.58, 3.888, -4.557], [7.111, 8.013, -4.557], [4.309, 0.045, -4.557], [4.382, 11.857, -4.557], [4.339, 10.824, -3.038], [4.352, 1.078, -3.038], [2.982, 4.062, -3.038], [5.709, 7.839, -3.038], [2.729, 9.947, -3.038], [5.962, 1.955, -3.038], [5.926, 9.839, -3.038], [2.766, 2.062, -3.038], [2.847, 5.996, -3.038], [5.844, 5.906, -3.038], [5.802, 4.873, -1.519], [2.89, 7.029, -1.519], [7.328, 10.013, -1.519], [1.364, 1.888, -1.519], [4.192, 3.996, -1.519], [4.5, 7.906, -1.519], [1.58, 3.888, -1.519], [7.111, 8.013, -1.519], [4.309, 0.045, -1.519], [4.382, 11.857, -1.519], [4.339, 10.824, 0.0], [4.352, 1.078, 0.0], [2.982, 4.062, 0.0], [5.709, 7.839, 0.0], [2.729, 9.947, 0.0], [5.962, 1.955, 0.0], [5.926, 9.839, 0.0], [2.766, 2.062, 0.0], [2.847, 5.996, 0.0], [5.844, 5.906, 0.0], [5.802, 4.873, 1.519], [2.89, 7.029, 1.519], [7.328, 10.013, 1.519], [1.364, 1.888, 1.519], [4.192, 3.996, 1.519], [4.5, 7.906, 1.519], [1.58, 3.888, 1.519], [7.111, 8.013, 1.519], [4.309, 0.045, 1.519], [4.382, 11.857, 1.519], [4.339, 10.824, 3.038], [4.352, 1.078, 3.038], [2.982, 4.062, 3.038], [5.709, 7.839, 3.038], [2.729, 9.947, 3.038], [5.962, 1.955, 3.038], [5.926, 9.839, 3.038], [2.766, 2.062, 3.038], [2.847, 5.996, 3.038], [5.844, 5.906, 3.038], [5.802, 4.873, 4.557], [2.89, 7.029, 4.557], [7.328, 10.013, 4.557], [1.364, 1.888, 4.557], [4.192, 3.996, 4.557], [4.5, 7.906, 4.557], [1.58, 3.888, 4.557], [7.111, 8.013, 4.557], [4.309, 0.045, 4.557], [4.382, 11.857, 4.557], [4.337, 10.829, 6.064], [4.358, 1.048, 6.076], [3.026, 4.077, 6.062], [5.696, 7.818, 6.024], [2.72, 9.962, 6.122], [5.946, 1.983, 6.113], [5.921, 9.852, 6.104], [2.786, 2.059, 6.146], [2.84, 5.984, 6.092], [5.864, 5.891, 6.106], [1.394, 1.939, 7.528], [7.284, 9.961, 7.573], [4.407, 7.947, 7.54], [5.904, 4.849, 7.619], [2.829, 6.995, 7.613], [7.049, 7.989, 7.616], [4.268, 4.009, 7.63], [4.361, 11.884, 7.619], [1.688, 3.884, 7.71], [4.321, 0.05, 7.667], [5.578, 7.729, 8.983], [5.805, 9.728, 9.032], [5.808, 5.86, 9.126], [4.195, 10.749, 9.06], [4.567, 1.106, 9.119], [3.211, 4.376, 9.156], [6.224, 1.959, 9.233], [2.6, 9.883, 9.227], [2.792, 6.205, 9.246], [3.14, 2.288, 9.42], [6.696, 10.583, 10.494], [1.818, 1.511, 10.499], [4.916, 11.598, 10.529], [5.039, 7.589, 10.815], [4.638, 0.325, 10.809], [2.844, 8.02, 10.85], [3.929, 4.459, 10.941], [5.615, 5.635, 11.038], [5.015, 2.566, 11.562], [7.091, 9.424, 11.805], [1.431, 2.407, 12.016], [2.428, 4.36, 12.732], [5.843, 7.962, 13.025], [7.219, 10.976, 13.435], [4.22, 10.258, 13.701], [1.441, 1.343, 14.096], [3.034, 8.183, 14.304], [4.344, 2.277, 14.321], [7.302, 9.099, 16.068], [2.83, 3.4, 16.001], [5.78, 4.072, 16.283], [4.451, 9.97, 16.562], [4.489, 0.622, 16.786], [2.978, 6.485, 16.929], [5.876, 7.158, 17.125], [1.631, 1.38, 17.178], [4.571, 8.299, 19.054], [6.052, 2.426, 18.967], [3.172, 3.324, 19.089], [7.485, 9.001, 19.164]]}, "structure_relaxed_in_r2scan": {"lattice_angstrom": [[5.808, 0.0, 0.0], [2.884, 11.902, 0.0], [1.02, 2.975, 34.829]], "species": ["Ge", "Ge", "Ca", "Ca", "Ge", "Ga", "Ca", "Ca", "O", "O", "Ca", "Ca", "Ga", "Ga", "O", "O", "O", "O", "Ga", "Ca", "O", "O", "O", "Ga", "O", "Ga", "O", "Ga", "O", "Ga", "O", "O", "O", "O", "Ga", "Ga", "Ga", "O", "O", "Ga", "Ga", "Ga", "Ga", "Ga", "O", "O", "O", "O", "O", "O", "Ga", "Ga", "Ga", "Ga", "O", "O", "O", "O", "O", "O", "Ga", "Ga", "Ga", "Ga", "O", "O", "O", "O", "O", "O", "Ga", "Ga", "Ga", "Ga", "O", "O", "O", "O", "O", "O", "Ga", "Ga", "Ga", "Ga", "O", "O", "O", "O", "O", "O", "Ga", "Ga", "Ga", "Ga", "O", "O", "O", "O", "O", "O", "Ga", "Ga", "Ga", "Ga", "O", "O", "O", "O", "O", "O", "Ga", "Ga", "Ga", "Ga", "O", "O", "O", "O", "O", "O", "Ga", "Ga", "Ga", "Ga", "O", "O", "O", "O", "O", "O", "Ga", "Ga", "O", "Ga", "Ga", "O", "O", "O", "O", "O", "Ga", "O", "O", "Ga", "Ga", "Ga", "O", "O", "O", "O", "Ga", "Ga", "O", "O", "O", "Ca", "O", "Ga", "Ca", "O", "O", "Ca", "Ca", "Ca", "Ge", "Ca", "Ge", "Ge", "Ge", "Ge", "Ca", "Ca", "Ca", "Ca", "Ge", "Ge", "Ge", "Ge", "Ca", "Ca"], "cartesian_positions_angstrom": [[6.697, 9.303, -15.048], [2.335, 3.418, -14.578], [3.648, 8.451, -14.582], [5.25, 2.54, -14.528], [5.354, 10.603, -13.405], [6.655, 4.758, -12.822], [6.119, 7.803, -12.602], [3.754, 5.265, -12.559], [3.925, 7.457, -12.495], [5.778, 1.809, -12.436], [8.385, 11.564, -12.464], [2.372, 1.709, -11.569], [5.616, 3.118, -11.076], [5.836, 10.565, -11.085], [3.817, 3.64, -10.83], [4.211, 11.639, -10.784], [4.038, 0.155, -10.701], [6.89, 7.689, -10.569], [7.115, 5.714, -10.555], [3.229, 8.256, -10.561], [5.239, 9.543, -9.542], [5.758, 2.09, -9.234], [2.84, 5.93, -9.269], [4.248, 1.032, -9.123], [5.786, 5.9, -9.173], [3.933, 10.919, -9.15], [8.256, 9.884, -9.098], [3.141, 3.96, -9.095], [2.696, 2.068, -9.052], [5.89, 7.822, -8.97], [4.489, 7.817, -7.618], [4.298, 11.879, -7.651], [1.587, 3.911, -7.629], [4.268, 0.014, -7.577], [2.903, 6.876, -7.652], [5.822, 4.883, -7.643], [1.26, 1.946, -7.755], [4.213, 4.022, -7.563], [7.15, 7.994, -7.55], [7.413, 10.017, -7.467], [4.375, 10.881, -6.103], [4.343, 1.108, -6.074], [2.967, 4.028, -6.059], [5.687, 7.804, -6.048], [2.793, 9.938, -6.021], [5.97, 1.951, -6.124], [5.932, 9.828, -6.136], [2.759, 2.066, -6.059], [2.838, 5.97, -6.07], [5.85, 5.895, -6.09], [5.802, 4.873, -4.557], [2.89, 7.029, -4.557], [7.328, 10.013, -4.557], [1.364, 1.888, -4.557], [4.192, 3.996, -4.557], [4.5, 7.906, -4.557], [1.58, 3.888, -4.557], [7.111, 8.013, -4.557], [4.309, 0.045, -4.557], [4.382, 11.857, -4.557], [4.339, 10.824, -3.038], [4.352, 1.078, -3.038], [2.982, 4.062, -3.038], [5.709, 7.839, -3.038], [2.729, 9.947, -3.038], [5.962, 1.955, -3.038], [5.926, 9.839, -3.038], [2.766, 2.062, -3.038], [2.847, 5.996, -3.038], [5.844, 5.906, -3.038], [5.802, 4.873, -1.519], [2.89, 7.029, -1.519], [7.328, 10.013, -1.519], [1.364, 1.888, -1.519], [4.192, 3.996, -1.519], [4.5, 7.906, -1.519], [1.58, 3.888, -1.519], [7.111, 8.013, -1.519], [4.309, 0.045, -1.519], [4.382, 11.857, -1.519], [4.339, 10.824, 0.0], [4.352, 1.078, 0.0], [2.982, 4.062, 0.0], [5.709, 7.839, 0.0], [2.729, 9.947, 0.0], [5.962, 1.955, 0.0], [5.926, 9.839, 0.0], [2.766, 2.062, 0.0], [2.847, 5.996, 0.0], [5.844, 5.906, 0.0], [5.802, 4.873, 1.519], [2.89, 7.029, 1.519], [7.328, 10.013, 1.519], [1.364, 1.888, 1.519], [4.192, 3.996, 1.519], [4.5, 7.906, 1.519], [1.58, 3.888, 1.519], [7.111, 8.013, 1.519], [4.309, 0.045, 1.519], [4.382, 11.857, 1.519], [4.339, 10.824, 3.038], [4.352, 1.078, 3.038], [2.982, 4.062, 3.038], [5.709, 7.839, 3.038], [2.729, 9.947, 3.038], [5.962, 1.955, 3.038], [5.926, 9.839, 3.038], [2.766, 2.062, 3.038], [2.847, 5.996, 3.038], [5.844, 5.906, 3.038], [5.802, 4.873, 4.557], [2.89, 7.029, 4.557], [7.328, 10.013, 4.557], [1.364, 1.888, 4.557], [4.192, 3.996, 4.557], [4.5, 7.906, 4.557], [1.58, 3.888, 4.557], [7.111, 8.013, 4.557], [4.309, 0.045, 4.557], [4.382, 11.857, 4.557], [4.333, 10.834, 6.083], [4.348, 1.042, 6.094], [3.031, 4.077, 6.101], [5.686, 7.827, 6.052], [2.712, 9.968, 6.104], [5.936, 1.978, 6.08], [5.92, 9.851, 6.085], [2.777, 2.058, 6.115], [2.843, 5.991, 6.084], [5.857, 5.9, 6.089], [1.365, 1.951, 7.517], [7.292, 9.964, 7.596], [4.404, 7.935, 7.536], [5.916, 4.868, 7.624], [2.817, 6.996, 7.628], [7.038, 7.995, 7.6], [4.273, 4.033, 7.638], [4.349, 11.896, 7.612], [1.684, 3.882, 7.65], [4.317, 0.054, 7.673], [5.561, 7.745, 9.002], [5.796, 9.744, 9.038], [5.819, 5.871, 9.127], [4.182, 10.777, 9.083], [4.571, 1.131, 9.133], [3.259, 4.392, 9.213], [6.232, 1.986, 9.223], [2.609, 9.869, 9.218], [2.794, 6.204, 9.249], [3.17, 2.348, 9.482], [6.656, 10.617, 10.525], [1.808, 1.568, 10.516], [4.923, 11.652, 10.52], [5.057, 7.572, 10.827], [4.663, 0.327, 10.799], [2.861, 8.073, 10.937], [3.957, 4.517, 10.996], [5.62, 5.656, 11.05], [4.979, 2.572, 11.613], [7.068, 9.449, 11.808], [1.39, 2.442, 12.033], [2.421, 4.382, 12.8], [5.844, 7.993, 13.042], [7.204, 10.971, 13.475], [4.177, 10.244, 13.663], [1.413, 1.321, 14.119], [3.042, 8.065, 14.278], [4.319, 2.233, 14.332], [7.327, 8.988, 16.038], [2.855, 3.375, 16.011], [5.819, 3.987, 16.331], [4.46, 9.909, 16.506], [4.536, 0.617, 16.843], [3.042, 6.406, 16.921], [5.928, 7.097, 17.146], [1.66, 1.371, 17.173], [4.702, 8.263, 19.081], [6.188, 2.401, 19.082], [3.277, 3.283, 19.08], [7.583, 8.985, 19.088]]}}, {"contact_face": "(111)", "contact_strains_percent": [4.1, -2.3], "area_angstrom2": 69.1, "formula": "Ca20Ga60Ge16O91", "electron_barrier_eV": 0.07, "hole_barrier_eV": 4.11, "interface_energy_J_per_m2": -0.3, "rough_electron_barriers_at_the_semiconductors_upper_and_lower_faces_from_the_field_in_its_middle_eV": [-0.26, 0.41], "k_mesh": [6, 2, 1], "largest_force_eV_per_angstrom": 0.119, "relaxation_settled": true, "thickest_mixed_layer_angstrom": 0.4, "contact_atoms": 36, "contact_atoms_over_3.6_angstrom_from_the_semiconductors": 20, "structure_from_the_learned_potential": {"lattice_angstrom": [[5.808, 0.0, 0.0], [2.884, 11.902, 0.0], [1.541, 1.037, 36.194]], "species": ["Ge", "Ge", "Ca", "Ca", "Ge", "Ge", "O", "Ca", "O", "Ca", "Ca", "Ca", "Ga", "O", "O", "Ga", "O", "O", "Ga", "Ga", "O", "O", "O", "Ga", "O", "O", "Ga", "O", "O", "Ga", "Ga", "O", "O", "O", "O", "Ga", "Ga", "O", "Ga", "Ga", "O", "Ga", "Ga", "Ga", "Ga", "O", "O", "O", "O", "O", "O", "Ga", "Ga", "Ga", "Ga", "O", "O", "O", "O", "O", "O", "Ga", "Ga", "Ga", "Ga", "O", "O", "O", "O", "O", "O", "Ga", "Ga", "Ga", "Ga", "O", "O", "O", "O", "O", "O", "Ga", "Ga", "Ga", "Ga", "O", "O", "O", "O", "O", "O", "Ga", "Ga", "Ga", "Ga", "O", "O", "O", "O", "O", "O", "Ga", "Ga", "Ga", "Ga", "O", "O", "O", "O", "O", "O", "Ga", "Ga", "Ga", "Ga", "O", "O", "O", "O", "O", "O", "Ga", "Ga", "Ga", "Ga", "O", "O", "O", "O", "O", "O", "Ga", "Ga", "Ga", "O", "O", "O", "O", "O", "Ga", "O", "O", "Ga", "Ga", "O", "O", "O", "Ga", "Ga", "O", "O", "Ga", "O", "Ga", "O", "O", "Ga", "O", "O", "Ca", "Ca", "O", "Ga", "Ca", "Ca", "Ge", "Ge", "Ca", "Ge", "Ge", "Ca", "Ca", "Ca", "Ge", "Ge", "Ge", "Ge", "Ca", "Ca", "Ca", "Ca", "Ge", "Ge", "Ge", "Ge", "Ca", "Ca"], "cartesian_positions_angstrom": [[4.512, 8.573, -14.828], [3.268, 2.696, -14.708], [5.996, 11.18, -14.494], [4.858, 5.384, -14.48], [3.002, 7.448, -13.135], [1.592, 1.499, -13.0], [6.614, 10.181, -12.48], [2.195, 4.637, -12.498], [5.956, 5.58, -12.429], [6.057, 7.924, -12.398], [3.066, 10.612, -12.317], [4.505, 2.156, -12.05], [6.17, 10.805, -10.839], [4.088, 4.033, -10.781], [4.516, 0.27, -10.75], [5.645, 5.01, -10.701], [4.443, 11.439, -10.65], [4.928, 8.068, -10.545], [1.529, 1.996, -10.556], [3.09, 7.807, -10.54], [1.427, 3.99, -10.453], [2.908, 6.292, -9.311], [2.783, 9.514, -9.189], [2.924, 4.271, -9.202], [2.841, 2.07, -9.147], [6.058, 1.931, -9.146], [4.434, 1.105, -9.096], [5.844, 5.95, -9.125], [5.985, 9.918, -9.095], [4.2, 10.636, -8.997], [5.688, 7.832, -8.902], [4.146, 4.097, -7.704], [4.358, 11.814, -7.61], [4.387, 0.017, -7.635], [1.605, 3.919, -7.631], [2.893, 7.04, -7.616], [5.811, 4.858, -7.617], [7.08, 7.988, -7.578], [7.338, 9.976, -7.62], [1.434, 1.881, -7.582], [4.475, 7.971, -7.491], [4.35, 10.802, -6.047], [4.388, 1.052, -6.077], [2.99, 4.081, -6.078], [5.722, 7.825, -5.996], [2.734, 9.927, -6.11], [5.981, 1.973, -6.12], [5.944, 9.845, -6.094], [2.807, 2.057, -6.143], [2.835, 6.01, -6.105], [5.838, 5.893, -6.098], [5.802, 4.873, -4.557], [2.89, 7.029, -4.557], [7.328, 10.013, -4.557], [1.364, 1.888, -4.557], [4.192, 3.996, -4.557], [4.5, 7.906, -4.557], [1.58, 3.888, -4.557], [7.111, 8.013, -4.557], [4.309, 0.045, -4.557], [4.382, 11.857, -4.557], [4.339, 10.824, -3.038], [4.352, 1.078, -3.038], [2.982, 4.062, -3.038], [5.709, 7.839, -3.038], [2.729, 9.947, -3.038], [5.962, 1.955, -3.038], [5.926, 9.839, -3.038], [2.766, 2.062, -3.038], [2.847, 5.996, -3.038], [5.844, 5.906, -3.038], [5.802, 4.873, -1.519], [2.89, 7.029, -1.519], [7.328, 10.013, -1.519], [1.364, 1.888, -1.519], [4.192, 3.996, -1.519], [4.5, 7.906, -1.519], [1.58, 3.888, -1.519], [7.111, 8.013, -1.519], [4.309, 0.045, -1.519], [4.382, 11.857, -1.519], [4.339, 10.824, 0.0], [4.352, 1.078, 0.0], [2.982, 4.062, 0.0], [5.709, 7.839, 0.0], [2.729, 9.947, 0.0], [5.962, 1.955, 0.0], [5.926, 9.839, 0.0], [2.766, 2.062, 0.0], [2.847, 5.996, 0.0], [5.844, 5.906, 0.0], [5.802, 4.873, 1.519], [2.89, 7.029, 1.519], [7.328, 10.013, 1.519], [1.364, 1.888, 1.519], [4.192, 3.996, 1.519], [4.5, 7.906, 1.519], [1.58, 3.888, 1.519], [7.111, 8.013, 1.519], [4.309, 0.045, 1.519], [4.382, 11.857, 1.519], [4.339, 10.824, 3.038], [4.352, 1.078, 3.038], [2.982, 4.062, 3.038], [5.709, 7.839, 3.038], [2.729, 9.947, 3.038], [5.962, 1.955, 3.038], [5.926, 9.839, 3.038], [2.766, 2.062, 3.038], [2.847, 5.996, 3.038], [5.844, 5.906, 3.038], [5.802, 4.873, 4.557], [2.89, 7.029, 4.557], [7.328, 10.013, 4.557], [1.364, 1.888, 4.557], [4.192, 3.996, 4.557], [4.5, 7.906, 4.557], [1.58, 3.888, 4.557], [7.111, 8.013, 4.557], [4.309, 0.045, 4.557], [4.382, 11.857, 4.557], [4.35, 10.862, 6.1], [4.345, 1.119, 6.03], [2.944, 4.076, 6.002], [5.724, 7.804, 6.044], [2.767, 9.92, 6.079], [5.97, 1.953, 6.116], [5.917, 9.838, 6.113], [2.744, 2.068, 6.069], [2.821, 6.005, 6.08], [5.83, 5.868, 6.156], [7.346, 10.042, 7.526], [1.378, 1.886, 7.615], [2.864, 7.043, 7.588], [1.45, 3.9, 7.603], [7.098, 8.02, 7.584], [4.096, 3.983, 7.541], [4.346, 0.058, 7.543], [4.551, 7.773, 7.639], [5.674, 4.873, 7.722], [4.376, 11.865, 7.694], [2.752, 2.136, 8.97], [2.828, 4.083, 8.952], [4.241, 1.135, 9.006], [2.804, 5.978, 9.074], [2.762, 9.953, 9.069], [5.952, 9.883, 9.095], [5.702, 7.99, 9.104], [4.357, 10.853, 9.233], [5.876, 1.998, 9.276], [5.514, 5.072, 9.625], [6.139, 3.478, 10.394], [7.12, 7.88, 10.416], [7.357, 9.942, 10.516], [4.147, 0.082, 10.499], [4.516, 7.847, 10.603], [2.915, 6.883, 10.69], [2.058, 4.014, 10.689], [4.385, 11.223, 11.042], [5.998, 6.239, 11.671], [5.827, 0.786, 11.785], [5.45, 3.032, 12.083], [2.895, 0.335, 12.059], [4.239, 9.343, 12.439], [3.222, 3.507, 12.458], [7.065, 10.188, 12.97], [3.234, 6.466, 13.068], [6.023, 2.76, 14.495], [2.965, 11.321, 14.602], [1.575, 5.348, 14.621], [7.48, 8.37, 15.028], [4.527, 6.256, 15.556], [2.988, 0.278, 15.193], [3.128, 3.461, 15.598], [4.532, 9.461, 15.702], [1.656, 2.398, 17.439], [3.129, 8.375, 17.589], [3.154, 11.572, 17.669], [1.815, 5.578, 17.734], [4.578, 3.354, 18.355], [5.992, 9.366, 18.368], [3.223, 0.605, 18.57], [4.763, 6.538, 18.594], [4.606, 11.489, 20.404], [3.312, 5.508, 20.404], [3.267, 8.658, 20.502], [1.878, 2.715, 20.574]]}, "structure_relaxed_in_r2scan": {"lattice_angstrom": [[5.808, 0.0, 0.0], [2.884, 11.902, 0.0], [1.58, 1.151, 36.285]], "species": ["Ge", "Ge", "Ca", "Ca", "Ge", "Ge", "O", "Ca", "O", "Ca", "Ca", "Ca", "Ga", "O", "O", "Ga", "O", "O", "Ga", "Ga", "O", "O", "O", "Ga", "O", "O", "Ga", "O", "O", "Ga", "Ga", "O", "O", "O", "O", "Ga", "Ga", "O", "Ga", "Ga", "O", "Ga", "Ga", "Ga", "Ga", "O", "O", "O", "O", "O", "O", "Ga", "Ga", "Ga", "Ga", "O", "O", "O", "O", "O", "O", "Ga", "Ga", "Ga", "Ga", "O", "O", "O", "O", "O", "O", "Ga", "Ga", "Ga", "Ga", "O", "O", "O", "O", "O", "O", "Ga", "Ga", "Ga", "Ga", "O", "O", "O", "O", "O", "O", "Ga", "Ga", "Ga", "Ga", "O", "O", "O", "O", "O", "O", "Ga", "Ga", "Ga", "Ga", "O", "O", "O", "O", "O", "O", "Ga", "Ga", "Ga", "Ga", "O", "O", "O", "O", "O", "O", "Ga", "Ga", "Ga", "Ga", "O", "O", "O", "O", "O", "O", "Ga", "Ga", "Ga", "O", "O", "O", "O", "O", "Ga", "O", "O", "Ga", "Ga", "O", "O", "O", "Ga", "Ga", "O", "O", "Ga", "O", "Ga", "O", "O", "Ga", "O", "O", "Ca", "Ca", "O", "Ga", "Ca", "Ca", "Ge", "Ge", "Ca", "Ge", "Ge", "Ca", "Ca", "Ca", "Ge", "Ge", "Ge", "Ge", "Ca", "Ca", "Ca", "Ca", "Ge", "Ge", "Ge", "Ge", "Ca", "Ca"], "cartesian_positions_angstrom": [[4.549, 8.462, -14.95], [3.22, 2.636, -14.712], [6.024, 11.045, -14.508], [4.896, 5.319, -14.519], [3.044, 7.375, -13.338], [1.656, 1.394, -13.02], [6.624, 10.127, -12.457], [2.253, 4.639, -12.53], [5.995, 5.515, -12.444], [6.052, 7.858, -12.356], [3.102, 10.426, -12.262], [4.562, 2.11, -12.077], [6.18, 10.791, -10.834], [4.142, 3.959, -10.776], [4.515, 0.262, -10.745], [5.691, 4.957, -10.717], [4.461, 11.473, -10.652], [4.683, 8.091, -10.584], [1.56, 1.957, -10.585], [2.837, 7.612, -10.587], [1.476, 3.951, -10.474], [2.933, 6.127, -9.228], [2.729, 9.734, -9.034], [2.97, 4.205, -9.21], [2.855, 2.06, -9.136], [6.082, 1.9, -9.151], [4.451, 1.088, -9.101], [5.83, 5.955, -9.158], [5.93, 9.913, -9.094], [4.193, 10.726, -8.986], [5.639, 7.869, -9.015], [4.188, 4.033, -7.667], [4.394, 11.869, -7.56], [4.359, 0.046, -7.604], [1.599, 3.909, -7.602], [2.867, 7.033, -7.638], [5.815, 4.888, -7.643], [7.054, 7.983, -7.578], [7.338, 9.994, -7.619], [1.425, 1.906, -7.582], [4.466, 7.939, -7.524], [4.342, 10.806, -6.06], [4.376, 1.074, -6.079], [3.0, 4.085, -6.11], [5.709, 7.826, -6.055], [2.726, 9.944, -6.058], [5.978, 1.971, -6.086], [5.936, 9.843, -6.069], [2.793, 2.073, -6.088], [2.842, 6.01, -6.092], [5.832, 5.89, -6.088], [5.802, 4.873, -4.557], [2.89, 7.029, -4.557], [7.328, 10.013, -4.557], [1.364, 1.888, -4.557], [4.192, 3.996, -4.557], [4.5, 7.906, -4.557], [1.58, 3.888, -4.557], [7.111, 8.013, -4.557], [4.309, 0.045, -4.557], [4.382, 11.857, -4.557], [4.339, 10.824, -3.038], [4.352, 1.078, -3.038], [2.982, 4.062, -3.038], [5.709, 7.839, -3.038], [2.729, 9.947, -3.038], [5.962, 1.955, -3.038], [5.926, 9.839, -3.038], [2.766, 2.062, -3.038], [2.847, 5.996, -3.038], [5.844, 5.906, -3.038], [5.802, 4.873, -1.519], [2.89, 7.029, -1.519], [7.328, 10.013, -1.519], [1.364, 1.888, -1.519], [4.192, 3.996, -1.519], [4.5, 7.906, -1.519], [1.58, 3.888, -1.519], [7.111, 8.013, -1.519], [4.309, 0.045, -1.519], [4.382, 11.857, -1.519], [4.339, 10.824, 0.0], [4.352, 1.078, 0.0], [2.982, 4.062, 0.0], [5.709, 7.839, 0.0], [2.729, 9.947, 0.0], [5.962, 1.955, 0.0], [5.926, 9.839, 0.0], [2.766, 2.062, 0.0], [2.847, 5.996, 0.0], [5.844, 5.906, 0.0], [5.802, 4.873, 1.519], [2.89, 7.029, 1.519], [7.328, 10.013, 1.519], [1.364, 1.888, 1.519], [4.192, 3.996, 1.519], [4.5, 7.906, 1.519], [1.58, 3.888, 1.519], [7.111, 8.013, 1.519], [4.309, 0.045, 1.519], [4.382, 11.857, 1.519], [4.339, 10.824, 3.038], [4.352, 1.078, 3.038], [2.982, 4.062, 3.038], [5.709, 7.839, 3.038], [2.729, 9.947, 3.038], [5.962, 1.955, 3.038], [5.926, 9.839, 3.038], [2.766, 2.062, 3.038], [2.847, 5.996, 3.038], [5.844, 5.906, 3.038], [5.802, 4.873, 4.557], [2.89, 7.029, 4.557], [7.328, 10.013, 4.557], [1.364, 1.888, 4.557], [4.192, 3.996, 4.557], [4.5, 7.906, 4.557], [1.58, 3.888, 4.557], [7.111, 8.013, 4.557], [4.309, 0.045, 4.557], [4.382, 11.857, 4.557], [4.348, 10.859, 6.111], [4.341, 1.116, 6.042], [2.939, 4.072, 6.022], [5.728, 7.802, 6.066], [2.761, 9.931, 6.058], [5.973, 1.94, 6.094], [5.918, 9.841, 6.084], [2.744, 2.062, 6.03], [2.825, 6.004, 6.066], [5.824, 5.866, 6.147], [7.35, 10.028, 7.54], [1.366, 1.88, 7.623], [2.861, 7.029, 7.595], [1.479, 3.901, 7.559], [7.1, 8.014, 7.55], [4.113, 3.99, 7.518], [4.343, 0.043, 7.529], [4.544, 7.779, 7.626], [5.695, 4.858, 7.731], [4.364, 11.858, 7.683], [2.787, 2.122, 8.902], [2.851, 4.059, 8.95], [4.264, 1.107, 9.014], [2.816, 5.949, 9.058], [2.759, 9.939, 9.054], [5.948, 9.888, 9.07], [5.666, 8.006, 9.119], [4.349, 10.853, 9.24], [5.889, 2.014, 9.199], [5.54, 5.035, 9.615], [6.157, 3.436, 10.401], [7.091, 7.83, 10.367], [7.364, 9.926, 10.533], [4.178, 0.086, 10.502], [4.483, 7.848, 10.591], [2.889, 6.843, 10.701], [2.091, 3.944, 10.672], [4.371, 11.233, 11.027], [5.945, 6.231, 11.663], [5.817, 0.742, 11.872], [5.421, 3.003, 12.048], [2.885, 0.336, 12.044], [4.246, 9.322, 12.45], [3.223, 3.499, 12.499], [7.051, 10.19, 12.973], [3.186, 6.496, 13.069], [6.034, 2.724, 14.608], [2.969, 11.261, 14.64], [1.609, 5.324, 14.642], [7.474, 8.348, 15.037], [4.532, 6.264, 15.562], [3.0, 0.276, 15.307], [3.148, 3.447, 15.627], [4.521, 9.463, 15.697], [1.662, 2.418, 17.46], [3.139, 8.382, 17.578], [3.182, 11.579, 17.744], [1.82, 5.598, 17.767], [4.593, 3.369, 18.417], [5.998, 9.429, 18.351], [3.238, 0.653, 18.573], [4.762, 6.578, 18.597], [4.669, 11.507, 20.46], [3.349, 5.572, 20.44], [3.27, 8.717, 20.474], [1.92, 2.726, 20.636]]}}], "notes_on_the_results": {"notes": ["in cell 1 one or more of the contact's atoms have at least four O neighbours, as in their oxide, which the mixed layer's thickness can miss; the barrier is that of this reacted interface", "at electron barriers under 0.31 eV the Fermi level is inside r²SCAN's own conduction band, whose electrons may hold the barrier up", "in 1 of its 2 cells the two crystals have mixed, so the interface isn't abrupt: the barrier there is that of the mixed layer found, and not of the contact's own crystal and face, and the interface energy includes the heat of that reaction, as far as this thin cell and short search let it go", "the search could add or remove atoms at the chemical potentials given, as if from a reservoir, and the interface energy includes what that gained; had the two crystals been their only source, with pure elements left over, the same cells would give 0.31 J/m², or less if those elements reacted in turn", "the valence edge is the highest level on the k-mesh, without spin–orbit coupling, so the gap and the hole barrier may be a little over this method's converged values"]}, "run_times": ["structure search with the learned potential PET-MAD, 2 runs (180 to 187 atoms): 556 to 581 s each on 16 vCPUs (Intel Xeon).", "r²SCAN relaxation, 2 runs (180 to 187 atoms): 178 to 230 s each on 16 vCPUs (AMD EPYC).", "r²SCAN single point (180 atoms): 446 s on 16 vCPUs (AMD EPYC).", "r²SCAN single point (187 atoms): 286 s on 16 vCPUs (AMD EPYC)."]}